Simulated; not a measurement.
{"formula": "C24H24Cl2CuN8O10", "space_group": "P-1", "property": "relaxed structure and formation energy", "method": {"name": "r²SCAN+rVV10", "program": "dft", "known_error": "On molecular and organic crystals with hydrogen in our tests, none with a Hubbard U, it put 14 formation energies 0.1 eV per atom below their measured enthalpies, and made volumes 5% too small, on average. Its competing phases and elements may have used any of our builds. Put on one zero, their energies agreed within 0.13 meV per atom in nine of ten, but about one magnetic run in fifty ended in another state."}, "notes": ["The hull is built from a list of measured and predicted phases of these elements, in the same method. Most of those were relaxed by a learned potential and then loosely by DFT, which in a few left the potential's cell as it was.", "In our tests the cohesive energies of 22 transition metals missed by 0.4 eV per atom on average, and a compound carries its elements' errors in proportion.", "The formation energy leaves out zero-point energy, which matters with so much hydrogen.", "The cohesive energy is relative to free atoms, and not to free molecules.", "An organic compound can lie far above the hull and still keep, since its bonds change only over high barriers.", "The groups are judged by their atoms' distances, and leave out bonds to metals.", "A label such as C1 counts that element's sites, in the structure's order.", "The formation energy is relative to fcc Cu, graphite, O₂ molecules, N₂ molecules, H₂ molecules and Cl₂ molecules.", "Our list of phases has no other structure of this formula, so none was compared.", "r²SCAN binds monovalent Cu in oxides too weakly against divalent Cu and the metal, by about 0.1 eV for each Cu atom in our test against measurement. So it makes Cu₂O unstable against CuO and Cu, though the real one is stable.", "Without a U, the gap in r²SCAN+rVV10 of a compound with moments on an open d shell can be several times too narrow.", "r²SCAN+rVV10 can choose the wrong magnetic order, or give one to a crystal that really has none."], "caution": "Some of these results are doubtful; see the notes after them.", "values": {"formation_energy_eV_per_atom": -0.092, "energy_above_hull_meV_per_atom": 493, "cohesive_energy_eV_per_atom": 4.65, "band_gap_eV": 1.9, "gap_is_direct": false, "least_direct_gap_eV": 1.93, "density_g_per_cm3": 1.76, "volume_Å3_per_atom": 9.8, "magnetic_order": "ferromagnetic", "kind_of_order_is_decided_in_this_method": false, "net_moment_μB_per_formula_unit": 1.0, "covalent_groups_of_non_metals_per_formula_unit": {"C11H8N4": 2, "CH4O": 2, "ClO4": 2}, "dimensions_of_bonding": 0, "is_polar": false, "nearest_neighbours_Å": {"O–H": 0.97, "C–H": 1.07, "C–N": 1.33, "O–Cl": 1.44, "Cu–N": 1.98}, "neighbours": {"Cu": "4 N (2 at 1.98 and 2 at 2.04 Å) and 2 O at 2.37 Å [CuN₄O₂ octahedron, uneven bonds, angles 81 to 99°]", "C1 and C4": "2 N at 1.33 to 1.39 Å and 1 C at 1.40 to 1.44 Å", "C2, C3, C5, C10, C11 and C12": "1 H at 1.08 Å and 2 C at 1.36 to 1.42 Å (C–C–C 118 to 122°)", "C6 and C8": "1 H at 1.07 to 1.08 Å, 1 C at 1.36 to 1.39 Å and 1 N at 1.33 to 1.37 Å (C–C–N 118 to 122°)", "C7": "1 N at 1.36 Å and 2 C at 1.39 and 1.44 Å", "C9": "3 H at 1.09 Å and 1 O at 1.42 Å", "O1, O3, O4 and O5": "1 Cl at 1.44 to 1.47 Å", "O2": "1 H at 0.97 Å, 1 C at 1.42 Å and 1 Cu at 2.37 Å (C–O–Cu 128°)", "N1": "1 C at 1.33 Å, 1 N at 1.34 Å (C–N–N 111°) and 1 Cu at 1.98 Å", "N2": "1 C at 1.33 Å and 1 N at 1.34 Å (C–N–N 106°)", "N3": "3 C (2 at 1.37 and 1 at 1.39 Å)", "N4": "2 C at 1.33 and 1.36 Å (119° apart) and 1 Cu at 2.04 Å", "H1, H2, H3, H4, H5, H7, H8, H9, H10, H11 and H12": "1 C at 1.07 to 1.09 Å", "H6": "1 O at 0.97 Å, facing 1 O at 1.82 Å (O–H···O 177°)", "Cl": "4 O (2 at 1.44, 1 at 1.45 and 1 at 1.47 Å)"}, "lowest_mixture_of_other_formulas": [{"formula": "NH4HCO3", "space_group": "Pccn", "share_of_atoms": 0.435, "formation_energy_eV_per_atom": -0.965, "structure_is_from": "the Materials Project"}, {"formula": "C", "share_of_atoms": 0.29}, {"formula": "NH4Cl", "space_group": "P-43m", "share_of_atoms": 0.174, "formation_energy_eV_per_atom": -0.706, "structure_is_from": "the Materials Project"}, {"formula": "C3H3O3N3", "space_group": "C2/c", "share_of_atoms": 0.058, "formation_energy_eV_per_atom": -0.711, "structure_is_from": "the Materials Project"}, {"formula": "N2", "space_group": "P4_2/mnm", "share_of_atoms": 0.029, "formation_energy_eV_per_atom": -0.047, "structure_is_from": "the Materials Project"}, {"formula": "Cu", "share_of_atoms": 0.015}], "energy_above_that_mixture_meV_per_atom": 493}, "structure": {"cell": {"a": 7.536, "b": 7.578, "c": 12.305, "alpha": 88.35, "beta": 83.86, "gamma": 75.53}, "sites": [["Cu", "1a", 0, 0, 0], ["C", "2i", 0.0131, 0.4073, 0.7748], ["C", "2i", 0.0179, 0.4231, 0.2782], ["C", "2i", 0.0741, 0.5871, 0.6207], ["C", "2i", 0.136, 0.1162, 0.798], ["C", "2i", 0.1958, 0.4298, 0.5717], ["C", "2i", 0.2261, 0.2656, 0.6231], ["C", "2i", 0.2338, 0.9261, 0.7967], ["C", "2i", 0.2645, 0.6612, 0.9002], ["C", "2i", 0.3527, 0.1959, 0.0391], ["C", "2i", 0.3648, 0.8368, 0.715], ["C", "2i", 0.3975, 0.5639, 0.8226], ["C", "2i", 0.4477, 0.6536, 0.729], ["O", "2i", 0.1036, 1.0041, 0.3361], ["O", "2i", 0.2385, 0.0815, 0.0826], ["O", "2i", 0.253, 0.6993, 0.3755], ["O", "2i", 0.3568, 0.942, 0.4423], ["O", "2i", 0.4049, 0.8749, 0.253], ["N", "2i", 0.0188, 0.1822, 0.884], ["N", "2i", 0.0578, 0.6397, 0.1281], ["N", "2i", 0.1365, 0.2556, 0.7252], ["N", "2i", 0.1855, 0.8381, 0.8883], ["H", "2i", 0.0547, 0.7161, 0.5778], ["H", "2i", 0.1094, 0.305, 0.2374], ["H", "2i", 0.2188, 0.5987, 0.9749], ["H", "2i", 0.2663, 0.4393, 0.4914], ["H", "2i", 0.308, 0.3314, 0.0762], ["H", "2i", 0.2928, 0.0117, 0.1439], ["H", "2i", 0.3163, 0.1433, 0.5878], ["H", "2i", 0.3425, 0.2099, 0.9512], ["H", "2i", 0.4038, 0.9068, 0.6423], ["H", "2i", 0.4967, 0.1366, 0.0512], ["H", "2i", 0.4604, 0.4207, 0.8346], ["H", "2i", 0.4495, 0.4203, 0.3326], ["Cl", "2i", 0.2781, 0.88, 0.3529]], "relaxed_in": "r²SCAN+rVV10", "before_relaxation": {"source": "a measured one from the Crystallography Open Database", "space_group": "P-1", "cell": {"a": 7.685, "b": 7.692, "c": 12.421, "alpha": 86.88, "beta": 83.02, "gamma": 74.18}, "sites": [["Cu", "1a", 0, 0, 0], ["C", "2i", 0.0098, 0.4065, 0.7726], ["C", "2i", 0.0199, 0.4246, 0.2816], ["C", "2i", 0.0724, 0.5865, 0.6194], ["C", "2i", 0.1312, 0.1165, 0.7969], ["C", "2i", 0.1935, 0.4297, 0.571], ["C", "2i", 0.2226, 0.268, 0.6214], ["C", "2i", 0.2289, 0.9263, 0.7956], ["C", "2i", 0.2668, 0.665, 0.9006], ["C", "2i", 0.3323, 0.1972, 0.0403], ["C", "2i", 0.3527, 0.8365, 0.7125], ["C", "2i", 0.3925, 0.5679, 0.8223], ["C", "2i", 0.4349, 0.6546, 0.7261], ["O", "2i", 0.1092, 0.9934, 0.3357], ["O", "2i", 0.2367, 0.0689, 0.0771], ["O", "2i", 0.2716, 0.7058, 0.3794], ["O", "2i", 0.353, 0.9528, 0.4365], ["O", "2i", 0.4082, 0.8761, 0.2547], ["N", "2i", 0.0176, 0.1806, 0.8818], ["N", "2i", 0.0596, 0.6391, 0.131], ["N", "2i", 0.1327, 0.256, 0.7235], ["N", "2i", 0.1857, 0.84, 0.8881], ["H", "2i", 0.056, 0.6999, 0.582], ["H", "2i", 0.103, 0.3205, 0.2494], ["H", "2i", 0.2369, 0.6047, 0.9662], ["H", "2i", 0.2555, 0.4399, 0.5009], ["H", "2i", 0.2606, 0.3176, 0.0642], ["H", "2i", 0.2781, 0.0281, 0.1424], ["H", "2i", 0.3032, 0.1639, 0.5878], ["H", "2i", 0.3532, 0.1971, 0.9609], ["H", "2i", 0.3803, 0.8991, 0.6474], ["H", "2i", 0.4494, 0.1663, 0.0703], ["H", "2i", 0.4492, 0.4432, 0.8341], ["H", "2i", 0.4806, 0.4102, 0.3297], ["Cl", "2i", 0.2848, 0.8816, 0.3534]]}}, "measured": ["Measured at 155 K: a = 7.685 Å, b = 7.692 Å, c = 12.421 Å, α = 86.88°, β = 83.02° and γ = 74.18° (Klingele et al., Dalton transactions, 2010; COD 7025102). The relaxed volume is 3.5% smaller. In the measured cell, the relaxed fractional coordinates put every atom but H within 0.18 Å of its measured place, and every H within 0.45 Å. A measured place of H is often rough, above all where it was found with X-rays, which hardly see H and put it too near the atom that it is bonded to. One Cl atom's 4 nearest O in the measured crystal lie at a mean of 1.42 Å, and in the relaxed one the same atoms lie at a mean of 1.45 Å. Either the calculation or the measurement may be at fault, since published coordinates are often much less sure than the cell."], "notes_on_the_results": {"notes": ["DFT reaches this structure both by itself and after a learned potential has taken the relaxation's first steps. No distortion of lower symmetry was looked for, except any that an order of spins or orbitals brings, so the crystal may be unstable against one.", "The strongest bonds, judged by their lengths, form separate CuC₂₄O₂N₈H₂₄ and ClO₄ groups, and the shortest contact between those is O–H at 1.82 Å. Between atoms other than H it is O–O at 2.79 Å.", "The magnetic order is undecided, since the lowest states are too close to rank with confidence. The spins lie 7.5 Å or more apart and hardly couple, so they would be paramagnetic at all but the lowest temperatures.", "The band gap runs from the top of the valence bands at the zone-boundary point k = (0, 0, 0.5) in the majority spin to the bottom of the conduction bands at the zone-boundary point k = (0, 0.5, 0) in the other. The least direct gap within one spin lies at the zone-boundary point k = (0.5, 0.5, 0.5). Here k is in the reciprocal axes of the conventional cell."]}, "run_times": {"relaxation_and_ground_state": ["The learned potential PET-MAD, first guess at the structure, which DFT may not use (69 atoms): 44 s on 4 vCPUs (Intel Xeon).", "r²SCAN+rVV10 single point, 17 runs: from 7 s (69 atoms, 18 k-points, light settings) to 62 s (138 atoms, 12 k-points, spin-polarised, light settings) on 16 vCPUs, summing to 6.6 min.", "r²SCAN+rVV10 relaxation, 4 runs (spin-polarised): from 61 s (69 atoms, 18 k-points, 14 steps) to 2.0 min (138 atoms, 32 k-points, 2 steps) on 16 vCPUs, summing to 5.1 min.", "r²SCAN+rVV10 single point with band energies, 2 runs (69 atoms, 64 k-points, spin-polarised): 77 s (bands at 94 k-points) and 1.8 min (bands at 65 k-points) on 16 vCPUs.", "Together these used 4.0 vCPU-hours."]}}